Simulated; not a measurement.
{"formula": "Li4MgPt2Al", "space_group": "P-4m2", "property": "Bader charges", "method": {"name": "r²SCAN, with Bader's analysis of the density", "program": "our DFT code", "known_error": "In our tests on over 100 crystals, our DFT code's and VASP's mean charges of an element differed by 0.01 e in the median, and by about 0.3 e at most, in perchlorates, where our DFT code's match a calculation with all the electrons."}, "notes": ["A Bader charge is not an oxidation state: in a salt it's usually smaller, and in an alloy it also counts how the atoms share the space.", "Our own script averages the atoms' charges, and gives any maximum of the density on a bond between two like atoms of a non-metal or metalloid to those atoms.", "Electrons between the atoms, as in an electride, count as an atom's unless the density has a maximum there.", "The values leave out spin–orbit coupling."], "values": {"mean_charges_e": {"Li": 0.84, "Mg": 1.42, "Pt": -3.16, "Al": 1.53}, "mean_basin_volumes_Å3": {"Li": 3.4, "Mg": 7.4, "Pt": 42.3, "Al": 9.5}}, "structure": {"cell": {"a": 4.305, "c": 6.212}, "sites": [["Li", "1a", 0, 0, 0], ["Li", "1c", 0.5, 0.5, 0.5], ["Li", "2g", 0, 0.5, 0.2604], ["Mg", "1b", 0.5, 0.5, 0], ["Pt", "2g", 0, 0.5, 0.7276], ["Al", "1d", 0, 0, 0.5]], "relaxed_in": "r²SCAN", "starting_structure": "a calculated one from the Open Quantum Materials Database"}, "ground_state": {"method": "r²SCAN", "program": "our DFT code", "energy_above_hull_meV_per_atom": 1, "magnetic_order": "none"}, "run_times": {"this_property": ["Our DFT code, r²SCAN single point with Bader charges (8 atoms, 768 k-points): 11 s on 4 vCPUs (AMD EPYC)."]}}